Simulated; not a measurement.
{"formula": "CsBiGeS4", "space_group": "P2_1/c", "property": "band gap", "method": {"name": "HSE06, without phonons or spin–orbit coupling, but for the values that name the coupling", "program": "dft", "known_error": "In our tests on 56 compounds of Tl, Pb or Bi, HSE06 without spin–orbit coupling missed the measured gap by 0.5 eV on average, and was usually too wide."}, "notes": ["HSE06's band edges were sought on its k-mesh, at points where the ground state's bands lie at or near their edges, and where its own levels pointed to a narrower gap. So a place that symmetry doesn't fix is usually taken from those bands, and is only rough.", "The change that spin–orbit coupling makes to the gap is from HSE06 made self-consistent with it.", "In our tests on 16 gaps under 4 eV, HSE06 with the coupling was 0.2 eV narrower than measured on average, and it can be 1 eV narrower in an ionic crystal.", "Coordinates of k are in the reciprocal axes of the conventional cell."], "values": {"band_gap_eV": 2.58, "gap_type": "indirect", "valence_top_at": "near k = (0.21, 0.17, 0.25)", "conduction_bottom_at": "zone-boundary point k = (0.5, 0, −1)", "least_direct_gap_eV": 2.76, "least_direct_gap_at": "zone-boundary point k = (0.5, 0, −1)", "band_gap_with_spin_orbit_eV": 2.17, "least_direct_gap_with_spin_orbit_eV": 2.36}, "measured": ["Measured on CsBiGeS4 (monoclinic): band gap 2.28 eV."], "structure": {"cell": {"a": 6.543, "b": 6.847, "c": 18.995, "beta": 111.41}, "sites": [["Cs", "4e", 0.2103, 0.2523, 0.4667], ["Bi", "4e", 0.3166, 0.7054, 0.2766], ["Ge", "4e", 0.1228, 0.2267, 0.6621], ["S", "4e", 0.1471, 0.1689, 0.7806], ["S", "4e", 0.2267, 0.7547, 0.4096], ["S", "4e", 0.3127, 0.5157, 0.1402], ["S", "4e", 0.3007, 0.008, 0.1496]], "relaxed_in": "r²SCAN+rVV10", "starting_structure": "a measured one from the Crystallography Open Database"}, "ground_state": {"method": "r²SCAN+rVV10", "program": "dft", "energy_above_hull_meV_per_atom": 0, "band_gap_eV": 2.11, "band_gap_with_spin_orbit_eV": 1.74, "magnetic_order": "none"}, "run_times": {"this_property": ["HSE06 single point with band energies, 2 runs (28 atoms): 35 s (12 k-points, bands at 7 k-points) and 37 s (9 k-points, bands at 2 k-points) on 32 vCPUs (AMD EPYC).", "HSE06+SOC single point with band energies (28 atoms, 9 k-points, bands at 2 k-points): 10 min on 8 vCPUs (AMD EPYC).", "Together these used 2.0 vCPU-hours."]}}